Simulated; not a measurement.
{"formula": "C12H15N5O5", "space_group": "P-1", "property": "relaxed structure and formation energy", "method": {"name": "r²SCAN+rVV10", "program": "dft", "known_error": "On molecular and organic crystals with hydrogen in our tests, none with a Hubbard U, it put 14 formation energies 0.1 eV per atom below their measured enthalpies, and made volumes 5% too small, on average. Its competing phases and elements may have used any of our builds. Put on one zero, their energies agreed within 0.13 meV per atom in nine of ten, but about one magnetic run in fifty ended in another state."}, "notes": ["The hull is built from a list of measured and predicted phases of these elements, in the same method. Most of those were relaxed by a learned potential and then loosely by DFT, which in a few left the potential's cell as it was.", "The formation energy leaves out zero-point energy, which matters with so much hydrogen, and in our tests those of compounds rich in N–H bonds lay 0.06 to 0.19 eV per atom below their measured enthalpies.", "The cohesive energy is relative to free atoms, and not to free molecules.", "An organic compound can lie far above the hull and still keep, since its bonds change only over high barriers.", "The groups are judged by their atoms' distances, and leave out bonds to metals.", "A label such as C1 counts that element's sites, in the structure's order.", "The formation energy is relative to graphite, H₂ molecules, O₂ molecules and N₂ molecules.", "Our list of phases has no other structure of this formula, so none was compared."], "caution": "Some of these results are doubtful; see the notes after them.", "values": {"formation_energy_eV_per_atom": -0.253, "energy_above_hull_meV_per_atom": 290, "cohesive_energy_eV_per_atom": 4.73, "band_gap_eV": 1.95, "gap_is_direct": false, "least_direct_gap_eV": 2.0, "density_g_per_cm3": 1.61, "volume_Å3_per_atom": 8.61, "magnetic_order": "none", "covalent_groups_of_non_metals_per_formula_unit": {"C6H7N3O2": 1, "C6H8N2O3": 1}, "dimensions_of_bonding": 0, "is_polar": false, "nearest_neighbours_Å": {"H–N": 1.01, "C–H": 1.08, "C–O": 1.22, "O–N": 1.24, "C–N": 1.35}, "neighbours": {"C1 and C3": "1 N at 1.35 to 1.42 Å and 2 C at 1.40 to 1.43 Å", "C2, C4, C5 and C6": "1 H at 1.08 Å and 2 C at 1.37 to 1.42 Å (C–C–C 119 to 122°)", "C7": "2 H at 1.09 and 1.10 Å (106° apart) and 2 C at 1.49 Å (C–C–C 116°)", "C8 and C9": "1 O at 1.22 Å, 1 N at 1.37 to 1.38 Å and 1 C at 1.49 Å", "C10 and C11": "3 H at 1.08 to 1.09 Å and 1 N at 1.46 Å", "C12": "1 O at 1.22 Å and 2 N at 1.39 Å", "H1, H3, H5, H6, H7, H9, H10, H11, H12, H13, H14 and H15": "1 C at 1.08 to 1.10 Å", "H2 and H8": "1 N at 1.02 Å, facing 1 O at 2.40 to 2.48 Å (N–H···O 156 to 158°)", "H4": "1 N at 1.01 Å, facing 1 O at 1.91 Å (N–H···O 123°)", "O1 and O2": "1 N at 1.24 to 1.25 Å", "O3, O4 and O5": "1 C at 1.22 Å", "N1": "2 O at 1.24 and 1.25 Å (121° apart) and 1 C at 1.42 Å", "N2": "1 H at 1.01 Å, 1 C at 1.35 Å and 1 N at 1.41 Å (C–N–N 120°)", "N3": "2 H at 1.02 Å (105° apart) and 1 N at 1.41 Å", "N4 and N5": "3 C at 1.37 to 1.46 Å"}, "lowest_mixture_of_other_formulas": [{"formula": "NH4CH2O2N", "space_group": "Ibam", "share_of_atoms": 0.743, "formation_energy_eV_per_atom": -0.731, "structure_is_from": "the Materials Project"}, {"formula": "C", "share_of_atoms": 0.257}], "energy_above_that_mixture_meV_per_atom": 290}, "structure": {"cell": {"a": 7.702, "b": 8.099, "c": 12.029, "alpha": 72.9, "beta": 79.88, "gamma": 62.84}, "sites": [["C", "2i", -0.0053, 0.4235, 0.2464], ["C", "2i", 0.0589, 0.4284, 0.6967], ["C", "2i", 0.0576, 0.7293, 0.6923], ["C", "2i", 0.1566, 0.4316, 0.5895], ["C", "2i", 0.1522, 0.732, 0.5812], ["C", "2i", 0.2038, 0.5843, 0.53], ["C", "2i", 0.2819, 0.9909, 0.9195], ["C", "2i", 0.3609, 0.1345, 0.9034], ["C", "2i", 0.3836, 0.8441, 0.8501], ["C", "2i", 0.4606, 0.2128, 0.3405], ["C", "2i", 0.4593, 0.6917, 0.224], ["C", "2i", 0.4727, 0.9499, 0.2781], ["H", "2i", -0.017, 0.6864, 0.2609], ["H", "2i", 0.0961, 0.6374, 0.0065], ["H", "2i", 0.1934, 0.3143, 0.5503], ["H", "2i", 0.1426, 0.318, 0.1047], ["H", "2i", 0.13, 0.0711, 0.8923], ["H", "2i", 0.1836, 0.853, 0.5371], ["H", "2i", 0.2758, 0.5892, 0.4442], ["H", "2i", 0.2921, 0.5266, 0.079], ["H", "2i", 0.2736, 0.9225, 1.0116], ["H", "2i", 0.303, 0.2707, 0.3571], ["H", "2i", 0.3002, 0.7525, 0.2312], ["H", "2i", 0.5058, 0.3277, 0.3071], ["H", "2i", 0.4675, 0.8793, 0.579], ["H", "2i", 0.4815, 0.4045, 0.6932], ["H", "2i", 0.4834, 0.3843, 0.8445], ["O", "2i", 0.0688, 0.0111, 0.6855], ["O", "2i", 0.0738, 0.1082, 0.1631], ["O", "2i", 0.3227, 0.231, 0.9732], ["O", "2i", 0.375, 0.6906, 0.8787], ["O", "2i", 0.3846, 0.9122, 0.3688], ["N", "2i", 0.0156, 0.8852, 0.7398], ["N", "2i", 0.0921, 0.4301, 0.1418], ["N", "2i", 0.1437, 0.5824, 0.089], ["N", "2i", 0.4771, 0.1555, 0.8047], ["N", "2i", 0.4793, 0.8972, 0.7475]], "relaxed_in": "r²SCAN+rVV10", "before_relaxation": {"source": "a measured one from the Crystallography Open Database", "space_group": "P-1", "cell": {"a": 7.758, "b": 8.181, "c": 12.891, "alpha": 73.34, "beta": 75.27, "gamma": 63.9}, "sites": [["C", "2i", 0.0205, 0.4164, 0.2299], ["C", "2i", 0.0275, 0.4346, 0.7185], ["C", "2i", 0.0355, 0.7291, 0.7061], ["C", "2i", 0.121, 0.4336, 0.6142], ["C", "2i", 0.1287, 0.7256, 0.5985], ["C", "2i", 0.1718, 0.5791, 0.5533], ["C", "2i", 0.3029, 0.9822, 0.9049], ["C", "2i", 0.3753, 0.1311, 0.8852], ["C", "2i", 0.3963, 0.8496, 0.8294], ["C", "2i", 0.4423, 0.2044, 0.3543], ["C", "2i", 0.4616, 0.6777, 0.2418], ["C", "2i", 0.4687, 0.936, 0.2958], ["H", "2i", 0.004, 0.663, 0.2385], ["H", "2i", 0.124, 0.613, 0.012], ["H", "2i", 0.148, 0.328, 0.589], ["H", "2i", 0.153, 0.325, 0.101], ["H", "2i", 0.163, 0.046, 0.896], ["H", "2i", 0.164, 0.825, 0.558], ["H", "2i", 0.231, 0.578, 0.484], ["H", "2i", 0.293, 0.531, 0.059], ["H", "2i", 0.303, 0.922, 0.979], ["H", "2i", 0.315, 0.218, 0.387], ["H", "2i", 0.324, 0.719, 0.24], ["H", "2i", 0.388, 0.327, 0.323], ["H", "2i", 0.471, 0.831, 0.601], ["H", "2i", 0.486, 0.417, 0.702], ["H", "2i", 0.493, 0.367, 0.822], ["O", "2i", 0.0609, 0.0048, 0.692], ["O", "2i", 0.0905, 0.0991, 0.1584], ["O", "2i", 0.3405, 0.2219, 0.9526], ["O", "2i", 0.3842, 0.7009, 0.852], ["O", "2i", 0.3871, 0.8919, 0.3843], ["N", "2i", 0.0004, 0.8865, 0.7484], ["N", "2i", 0.1142, 0.4187, 0.1265], ["N", "2i", 0.1649, 0.5704, 0.0706], ["N", "2i", 0.4789, 0.1655, 0.7854], ["N", "2i", 0.4906, 0.9076, 0.7302]]}}, "measured": ["Measured at an unlisted temperature: a = 7.758 Å, b = 8.181 Å, c = 12.891 Å, α = 73.34°, β = 75.27° and γ = 63.90° (New Journal of Chemistry, 2001; COD 7051052). The relaxed volume is 8.4% smaller. In the measured cell, the relaxed fractional coordinates put the farthest atom 0.89 Å from its measured place."], "notes_on_the_results": {"notes": ["DFT reaches this structure both by itself and after a learned potential has taken the relaxation's first steps. No distortion of lower symmetry was looked for, except any that an order of spins or orbitals brings, so the crystal may be unstable against one.", "Its volume ends 8% smaller and its cell's c ends 7% shorter than in the measured structure from which it began. The calculation leaves out thermal and zero-point expansion.", "The strongest bonds, judged by their lengths, form separate C₆H₈O₃N₂ and C₆H₇O₂N₃ groups, and the shortest contact between those is H–O at 1.98 Å. Between atoms other than H it is O–N at 2.81 Å.", "No moments survive from a start with parallel spins.", "The band gap is indirect, from the zone-boundary point k = (0.5, 0.5, 0) to the zone-boundary point k = (0.5, 0, 0). The least direct gap lies at the zone-boundary point k = (0.5, 0, 0). Here k is in the reciprocal axes of the conventional cell.", "In our tests on crystals of molecules, so narrow a gap in r²SCAN+rVV10 was typically 25 to 40% narrower than HSE06's, which may itself be too narrow."]}, "run_times": {"relaxation_and_ground_state": ["The learned potential PET-MAD, first guess at the structure, which DFT may not use (74 atoms): 1.8 min on 4 vCPUs (AMD EPYC).", "r²SCAN+rVV10 single point, 2 runs (74 atoms, 18 k-points, spin-polarised): 32 to 34 s each on 16 vCPUs (Intel Xeon).", "r²SCAN+rVV10 relaxation, 6 runs (74 atoms): from 16 s (12 k-points, 2 steps) to 3.9 min (18 k-points, 29 steps) on 16 vCPUs (Intel Xeon), summing to 8.3 min.", "r²SCAN+rVV10 single point with band energies, 3 runs (74 atoms, 18 k-points): from 11 s (bands at 15 k-points) to 20 s (bands at 96 k-points) on 16 vCPUs (AMD EPYC), summing to 47 s.", "Together these used 2.8 vCPU-hours."]}}